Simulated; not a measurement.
{"property": "binding of a point defect to a dislocation", "host": "SiC", "host_structure": "4H", "dislocation": "Frank partial of vacancy type", "burgers_vector": "1/4[0001], 2.52 Å long", "line": "⟨11-20⟩", "fault_plane": "(0001)", "core": "Si core", "form": "a bonding that a classical potential proposed, split or spread over 6 Å", "defect": "Mg in place of Si", "series": ["Substitutes for Si, and its vacancy, at the Frank partial of vacancy type (Si core) in 4H-SiC, by defect", "Mg in place of Si at the dislocations of 4H-SiC, by dislocation"], "definition": "The defect's energy in the perfect crystal less that at its best place found at the core, each over the same cell without it, so that a positive value means attraction. The defect is defined by the atoms added and removed, and may take any shape. The main value has the Fermi level at the middle of each method's own gap, and on each side the charge that HSE06 makes stable there, among those found. The cores' own bands keep their filling.", "cell": "A periodic cell of 720 atoms, 12.3 Å long along the line, has two straight dislocations of opposite sign, joined by a ribbon of Frank stacking fault. Each lies 16 Å from the nearest other, and the cell was strained to cancel its mean stress, except along the line. The two cores are chemically unlike. One dislocation takes the defect.", "method": "Plane-wave PAW DFT in our DFT code, at 0 K, with no vibrations or spin–orbit coupling. Every run has a cutoff of 330 eV (the middle of its fade, and below the program's default for many elements) and Gaussian smearing of 0.01 eV. r²SCAN relaxed the structures, at its own lattice. The values in HSE06 and a dielectric-dependent r²SCAN hybrid (15.1% exact exchange, which is 1/ε∞ in r²SCAN) are single points on those. Each supercell's energy follows our DFT code's search for lower electronic states, magnetic ones included. The reference is a perfect supercell of 768 atoms with the same length along the line. Forces are under 0.02 eV/Å, at the k-point (¼, ¼, ¼). Charged cells have Kumagai and Oba's correction, with r²SCAN's static permittivity (a mean of 10.0), and the two cells are aligned by the potential at the atoms farthest from the cores. A charge counts only where our own test finds its carriers bound to the defect, and not spread through the cell or along a core. A carrier that only a hybrid's own relaxation would trap is missed.", "search": "At the core the learned potential PET-MAD made 58 relaxations, from unlike sites and from random leaps. At each charge of the main search another learned potential relaxed 38 starts. DFT relaxed 19 structures: the lowest of those and some sites picked for their strain or bonding, and at other charges its own lowest and some with a bond opened. The perfect crystal was searched likewise, with 12 in DFT.", "known_errors": "This kind of calculation missed its small check against measurements. In Si, r²SCAN binds neutral O 44% and neutral B 90% more strongly than measured, and neutral Au 53% more weakly, though measurements average over sites. A weaker check of sites, mostly against images of nitride alloys, passed with 9 of 10: in eight cases in GaN, AlN and diamond (four from one experiment) r²SCAN puts the solute on the observed side of the core, as its size alone would, and in GaN it picks the dislocation that gathers more Al, but not the one that gathers more Mg. Binding energies in other hosts, and the charge levels, are unchecked. In 15 repeats, a cell with 1.8 times the atoms changed r²SCAN's binding by 0.025 eV (3%) on average, and by up to 0.08 eV (20%) for a charged dopant in GaAs. In 5, a longer line changed it by 0.016 eV (1%) on average. In 29 random cases, two searches from different seeds, one twice as wide and neither with exchanges of atoms, gave main values within 0.05 eV in 25. For a vacancy and an interstitial in SiC they differed by 0.6 and 0.7 eV (19 and 66%). In 6 cases the energy at some charge differed by over 0.1 eV, so the other charges and the levels are less sure. On 67 bindings in 14 semiconductors, r²SCAN in VASP differed by 0.024 eV (2%) on average, and at most by 0.18 eV (43%), for Cu in InP. That leaves out five in which VASP ended in another spin state, and those in which it gave no value. In 58 tests of r²SCAN, PBEsol and RPBE on small cells, these settings gave forces within 0.5% of those at 600 eV with the default cores.", "doubts": ["Some of these results are doubtful; see the notes after them."], "charge": {"at_the_core": 0, "in_the_perfect_crystal": -2}, "binding_energy_eV": {"r²SCAN": 2.6, "HSE06": 2.92, "dielectric-dependent r²SCAN hybrid": 2.83}, "agreement": "All find attraction. They span 0.32 eV, or 11% of their mean size.", "by_charge": {"+2": {"r²SCAN at the core": "3 C at 2.10–2.16 Å, 0.0 μB", "r²SCAN in the perfect crystal": "leaves holes in a band"}, "+1": {"r²SCAN at the core": "3 C at 2.13–2.17 Å, 1.0 μB", "r²SCAN in the perfect crystal": "4 C at 2.11–2.14 Å, 3.0 μB", "binding_eV": {"r²SCAN": 4.46, "HSE06": 4.89}}, "0": {"r²SCAN at the core": "3 C at 2.12–2.19 Å, 0.0 μB", "r²SCAN in the perfect crystal": "4 C at 2.07–2.14 Å, 2.0 μB", "binding_eV": {"r²SCAN": 3.9, "HSE06": 4.24}}, "−1": {"r²SCAN at the core": "3 C at 2.12–2.19 Å, 1.0 μB", "r²SCAN in the perfect crystal": "4 C at 2.07–2.16 Å, 1.0 μB", "binding_eV": {"r²SCAN": 3.07, "HSE06": 3.22}}, "−2": {"r²SCAN at the core": "3 C at 2.12–2.17 Å, 0.0 μB", "r²SCAN in the perfect crystal": "4 C at 2.08–2.10 Å, 0.0 μB", "binding_eV": {"r²SCAN": 2.11, "HSE06": 2.18}}}, "charge_levels": {"about": "Transitions between the charges that count, in eV above the perfect crystal's valence edge, so with no shallow, hydrogen-like ones. HSE06 has only the charges that r²SCAN makes stable, or nearly so, in or near its gap, at the core or in the crystal. The core's are given only within the window in which the clean core stays neutral, as judged by the clean array's bands and by opening a bond to trap two carriers.", "r²SCAN": {"crystal's_gap": 2.61, "in_the_perfect_crystal": {"+1/0": 0.06, "0/−1": 0.43, "−1/−2": 0.89}, "window": [0.57, 1.74], "at_the_core": {"+1/0": 0.62, "0/−1": 1.25}, "binding_eV_with_the_Fermi_level_at_the_window's_ends": [3.81, 2.22]}, "HSE06": {"crystal's_gap": 3.14, "in_the_perfect_crystal": {"+1/0": 0.32, "0/−1": 0.67, "−1/−2": 1.15}, "window": [0.59, 2.27], "at_the_core": {"+2/+1": 0.75, "+1/0": 0.97, "0/−1": 1.69, "−1/−2": 2.19}, "binding_eV_with_the_Fermi_level_at_the_window's_ends": [4.78, 2.18]}}, "by_place": {"about": "r²SCAN's binding at each unlike place that it relaxed, with the charge 0 there and in the perfect crystal. It leaves out 2 where the defect didn't hold that charge or the other dislocation changed, which may be lower. The crystal has hexagonal and cubic sites, and the reference is the lower, so a place of the other sort includes their difference.", "columns": ["x from the core's middle (Å)", "y", "the clean site's volume (% over the crystal's)", "nearest atoms", "binding (eV)"], "rows": [[2.0, 0.8, 13.7, "3 C at 2.12–2.19 Å, with 0 μB, for 2 in the crystal", 3.9], [2.0, 0.8, 13.7, "3 C at 2.11–2.17 Å, with 0 μB, for 2 in the crystal", 3.75], [2.0, 0.8, 13.7, "3 C at 2.09–2.18 Å, with 0 μB, for 2 in the crystal", 3.63], [-0.8, 1.4, 11.2, "3 C at 2.05–2.10 Å, with 0 μB, for 2 in the crystal", 2.66], [0.2, -2.4, 15.4, "3 C at 2.06–2.10 Å, with 0 μB, for 2 in the crystal", 2.01], [-1.4, -0.6, 12.9, "3 C at 2.01–2.07 Å, with 0 μB, for 2 in the crystal", 1.86], [-1.4, -5.4, -5.7, "4 C at 2.05–2.25 Å, with 0 μB, for 2 in the crystal", 0.45]]}, "structures_in_r²SCAN": {"about": "Of the main states. Atoms are given in Å from the guest, with z along the line, and at the core y normal to (0001). The crystal's nearest neighbours are 1.89 Å apart. A Löwdin charge depends on its basis, and suits only a comparison of the two places.", "clean_core": {"period_ang": 3.08, "in_6.16_ang_of_line": {"rings_of_3_4_5_or_7_atoms": {"5": 6, "7": 10}, "atoms_without_their_four_usual_neighbours": {"Si bonded to 3 C and 1 Si": 8}}, "shortest_and_longest_bonds_ang": {"Si–C": [1.82, 2.07], "Si–Si": [2.26, 2.51]}, "least_and_greatest_bond_angle_deg": [85, 136]}, "at_the_core": {"ang_from_the_core's_middle": 2.1, "side": "away from the extra half-plane (stretched)", "clean_site's_Voronoi_volume_percent_over_the_crystal's": 13.7, "clean_site's_neighbours": {"C": 4}, "electron's_potential_energy_at_the_clean_site_over_the_far_atoms'_eV": -0.33, "nearest_atoms": "3 C at 2.12–2.19 Å", "ang_off_its_site": 0.13, "host_atoms_that_moved_over_0.3_bonds": 3, "Lowdin_charge_e": 1.52, "moment_added_to_the_cell_muB": 0.0, "atoms": ["Mg 0.00 0.00 0.00", "C 1.06 -0.90 -1.60", "C 0.93 -0.90 1.70", "C 0.09 2.19 0.04", "Si 0.11 0.06 -2.85", "Si -2.39 0.76 -1.63", "Si 0.05 -0.05 3.09", "Si 2.73 -0.20 1.57", "Si 1.92 2.52 0.04", "Si 2.78 -0.20 -1.52", "C -3.26 0.25 0.05", "Si -0.69 2.85 1.57", "Si -0.67 2.90 -1.48", "Si 0.98 -2.81 -1.53", "Si 0.96 -2.83 1.59"]}, "in_the_perfect_crystal": {"nearest_atoms": "4 C at 2.08–2.10 Å", "ang_off_its_site": 0.03, "host_atoms_that_moved_over_0.3_bonds": 0, "Lowdin_charge_e": 1.58, "moment_added_to_the_cell_muB": 0.0, "charge_correction_eV": 0.32, "atoms": ["Mg 0.00 0.00 0.00", "C 0.99 -0.67 -1.70", "C 0.99 -0.67 1.70", "C -1.98 -0.67 0.00", "C 0.00 2.10 0.00", "Si -1.80 -2.47 0.00", "Si 0.90 -2.47 -1.56", "Si 0.90 -2.47 1.56", "Si 0.03 0.01 -3.07", "Si 0.03 0.01 3.07", "Si -2.68 0.01 -1.52", "Si -2.68 0.01 1.52", "Si 2.66 0.01 -1.56", "Si 2.66 0.01 1.56", "Si -0.88 2.56 -1.52", "Si -0.88 2.56 1.52", "Si 1.76 2.56 0.00", "C 0.00 -3.11 0.00"]}}, "notes_on_the_results": {"doubts": ["With the guest replaced by Si again, the dislocation relaxed up to 0.34 eV below the clean cell in r²SCAN. In every method such a fall is taken off the binding of each state whose core has changed in that way, which for the main one is 0.34 eV in r²SCAN, 0.34 eV in HSE06 and 0.41 eV in the dielectric-dependent r²SCAN hybrid. A state that is only about halfway there is unsure by the whole fall, and a level includes any difference between its two charges' falls.", "Atoms over two bonds from the defect moved by up to 1.4 Å, so the core has shifted or been rebuilt, and the value holds for one defect in each 12 Å of line."]}, "run_times": ["r²SCAN relaxation of the host alone in the dipole's cell, with a search for lower electronic states, in our DFT code (720 atoms): 504 s on 16 vCPUs (AMD EPYC).", "a search of a defect's sites and shapes, with the learned potential PET-MAD, 2 runs (720 to 768 atoms): 241 to 357 s each on 16 vCPUs (AMD EPYC, Intel Xeon).", "r²SCAN relaxation of the defect in the dipole's cell, with a search for lower electronic states, in our DFT code, 19 runs (720 atoms): 27 to 131 s each on one H100.", "relaxations with a learned potential, and not DFT, 10 runs (720 to 768 atoms): 4 to 12 s each on one shared H100.", "r²SCAN relaxation of the host after the guest has left, in the dipole's cell, with a search for lower electronic states, in our DFT code, 8 runs (720 atoms): 27 to 39 s each on one H100.", "HSE06 single point of the defect in the dipole's cell, with a search for lower electronic states, in our DFT code, 5 runs (720 atoms): 46 to 50 s each on one H100.", "HSE06 single point of the host alone in the dipole's cell, with a search for lower electronic states, in our DFT code (720 atoms): 39 s on one H200.", "HSE06 single point of the host after the guest has left, in the dipole's cell, with a search for lower electronic states, in our DFT code (720 atoms): 42 s on one H100.", "r²SCAN relaxation of carriers that the clean core traps, in the dipole's cell, with a search for lower electronic states, in our DFT code, 2 runs (720 atoms): 547 to 781 s each on 16 vCPUs (AMD EPYC).", "HSE06 single point of carriers that the clean core traps, in the dipole's cell, with a search for lower electronic states, in our DFT code (720 atoms): 39 s on one H200.", "dielectric-dependent r²SCAN hybrid single point of the defect in the dipole's cell, with a search for lower electronic states, in our DFT code (720 atoms): 58 s on one H100.", "dielectric-dependent r²SCAN hybrid single point of the host alone in the dipole's cell, with a search for lower electronic states, in our DFT code (720 atoms): 57 s on one H200.", "dielectric-dependent r²SCAN hybrid single point of the host after the guest has left, in the dipole's cell, with a search for lower electronic states, in our DFT code (720 atoms): 57 s on one H100.", "r²SCAN relaxation of the host alone in the perfect supercell, with a search for lower electronic states, in our DFT code (768 atoms): 617 s on 16 vCPUs (AMD EPYC).", "r²SCAN relaxation of the defect in the perfect supercell, with a search for lower electronic states, in our DFT code, 12 runs (768 atoms): 26 to 152 s each on one H100.", "HSE06 single point of the defect in the perfect supercell, with a search for lower electronic states, in our DFT code, 4 runs (768 atoms): 51 to 55 s each on one H100.", "HSE06 single point of the host alone in the perfect supercell, with a search for lower electronic states, in our DFT code (768 atoms): 44 s on one H200.", "dielectric-dependent r²SCAN hybrid single point of the defect in the perfect supercell, with a search for lower electronic states, in our DFT code (768 atoms): 70 s on one H100.", "dielectric-dependent r²SCAN hybrid single point of the host alone in the perfect supercell, with a search for lower electronic states, in our DFT code (768 atoms): 69 s on one H200."]}